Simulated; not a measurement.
{"formula": "CaScO(AsO4)", "space_group": "C2/c", "property": "infrared spectrum", "method": {"name": "r²SCAN, from the harmonic vibrations at Γ and the Born charges", "program": "dft", "known_error": "In our tests of r²SCAN on 200 measured infrared and Raman lines of 41 crystals, half of the frequencies were within 1.6% and nine in ten within 7%, soft ones worst, but no intensity was compared with a measurement."}, "notes": ["By symmetry, the optical modes are 9Ag + 12Bg, seen in Raman spectra alone; and 11Au + 13Bu, seen in infrared spectra alone.", "Only a few kinds of bond are examined in naming a mode's motion, so it may also stretch others.", "The lines are at their harmonic, transverse frequencies. Stability away from Γ wasn't calculated. Intensities are areas, averaged over directions and for a mole of the formula as it's written. A relative one has the largest as 100, and is null where symmetry forbids the line. Brackets give the direction of the field that is absorbed. Only the main shares of the kinetic energy are given.", "The remaining notes are on the crystal's structure and ground state.", "The gap in r²SCAN is typically 20 to 30% too narrow, by our tests."], "structure": {"cell": {"a": 6.837, "b": 9.097, "c": 7.242, "beta": 112.54}, "sites": [["Ca", "4e", 0, 0.3233, 0.25], ["Sc", "4a", 0, 0, 0], ["As", "4e", 0, 0.6745, 0.25], ["O", "4e", 0, 0.0846, 0.25], ["O", "8f", 0.1122, 0.2187, 0.6254], ["O", "8f", 0.1711, 0.4393, 0.9204]], "relaxed_in": "r²SCAN", "starting_structure": "a calculated one from the Alexandria database"}, "values": {"infrared_active_lines": 24, "strongest_line_cm-1": 521, "its_intensity_km_per_mol": 1481, "total_intensity_km_per_mol": 6487, "highest_polar_longitudinal_frequency_cm-1": 889, "lines": [{"frequency_cm-1": 43, "symmetry": "Bg", "relative_intensity": null, "raman_active": true, "kinetic_energy": "Ca 48%, O 43%"}, {"frequency_cm-1": 82, "symmetry": "Bu (⊥ b)", "relative_intensity": 10, "raman_active": false, "kinetic_energy": "Ca 77%"}, {"frequency_cm-1": 105, "symmetry": "Bg", "relative_intensity": null, "raman_active": true, "kinetic_energy": "Ca 52%, O 30%, As 17%"}, {"frequency_cm-1": 125, "symmetry": "Au (∥ b)", "relative_intensity": 0, "raman_active": false, "kinetic_energy": "O 58%, Sc 23%"}, {"frequency_cm-1": 130, "symmetry": "Ag", "relative_intensity": null, "raman_active": true, "kinetic_energy": "O 49%, As 42%", "motion": "shifts AsO₄ groups"}, {"frequency_cm-1": 131, "symmetry": "Bg", "relative_intensity": null, "raman_active": true, "kinetic_energy": "O 71%, As 27%"}, {"frequency_cm-1": 132, "symmetry": "Bu (⊥ b)", "relative_intensity": 2, "raman_active": false, "kinetic_energy": "O 55%, Ca 21%, Sc 19%"}, {"frequency_cm-1": 171, "symmetry": "Bg", "relative_intensity": null, "raman_active": true, "kinetic_energy": "Ca 35%, As 33%, O 32%"}, {"frequency_cm-1": 176, "symmetry": "Bu (⊥ b)", "relative_intensity": 16, "raman_active": false, "kinetic_energy": "O 57%, Ca 28%"}, {"frequency_cm-1": 190, "symmetry": "Bu (⊥ b)", "relative_intensity": 6, "raman_active": false, "kinetic_energy": "O 62%, Sc 21%"}, {"frequency_cm-1": 205, "symmetry": "Bu (⊥ b)", "relative_intensity": 7, "raman_active": false, "kinetic_energy": "O 34%, Sc 30%, As 18%"}, {"frequency_cm-1": 211, "symmetry": "Bg", "relative_intensity": null, "raman_active": true, "kinetic_energy": "Ca 54%, As 29%, O 18%"}, {"frequency_cm-1": 229, "symmetry": "Au (∥ b)", "relative_intensity": 0, "raman_active": false, "kinetic_energy": "O 48%, Ca 32%"}, {"frequency_cm-1": 240, "symmetry": "Ag", "relative_intensity": null, "raman_active": true, "kinetic_energy": "Ca 60%, O 30%"}, {"frequency_cm-1": 246, "symmetry": "Bu (⊥ b)", "relative_intensity": 7, "raman_active": false, "kinetic_energy": "Sc 54%, O 28%"}, {"frequency_cm-1": 246, "symmetry": "Au (∥ b)", "relative_intensity": 22, "raman_active": false, "kinetic_energy": "Sc 65%, O 34%"}, {"frequency_cm-1": 251, "symmetry": "Bg", "relative_intensity": null, "raman_active": true, "kinetic_energy": "O 82%, As 16%"}, {"frequency_cm-1": 258, "symmetry": "Ag", "relative_intensity": null, "raman_active": true, "kinetic_energy": "O 71%, Ca 20%", "motion": "turns AsO₄ groups"}, {"frequency_cm-1": 266, "symmetry": "Bu (⊥ b)", "relative_intensity": 9, "raman_active": false, "kinetic_energy": "O 55%, Sc 37%"}, {"frequency_cm-1": 277, "symmetry": "Bu (⊥ b)", "relative_intensity": 31, "raman_active": false, "kinetic_energy": "Sc 49%, O 47%", "motion": "stretches Sc–O"}, {"frequency_cm-1": 284, "symmetry": "Bg", "relative_intensity": null, "raman_active": true, "kinetic_energy": "O 96%", "motion": "turns AsO₄ groups"}, {"frequency_cm-1": 289, "symmetry": "Au (∥ b)", "relative_intensity": 6, "raman_active": false, "kinetic_energy": "Sc 77%, O 16%"}, {"frequency_cm-1": 336, "symmetry": "Ag", "relative_intensity": null, "raman_active": true, "kinetic_energy": "O 99%", "motion": "bends AsO₄ groups"}, {"frequency_cm-1": 354, "symmetry": "Au (∥ b)", "relative_intensity": 2, "raman_active": false, "kinetic_energy": "O 81%", "motion": "bends AsO₄ groups"}, {"frequency_cm-1": 364, "symmetry": "Au (∥ b)", "relative_intensity": 46, "raman_active": false, "kinetic_energy": "O 63%, Ca 21%"}, {"frequency_cm-1": 385, "symmetry": "Ag", "relative_intensity": null, "raman_active": true, "kinetic_energy": "O 97%", "motion": "bends AsO₄ groups"}, {"frequency_cm-1": 389, "symmetry": "Bu (⊥ b)", "relative_intensity": 17, "raman_active": false, "kinetic_energy": "O 69%, As 22%", "motion": "bends AsO₄ groups"}, {"frequency_cm-1": 397, "symmetry": "Au (∥ b)", "relative_intensity": 0, "raman_active": false, "kinetic_energy": "O 83%", "motion": "bends AsO₄ groups"}, {"frequency_cm-1": 426, "symmetry": "Ag", "relative_intensity": null, "raman_active": true, "kinetic_energy": "O 84%, As 16%", "motion": "bends AsO₄ groups"}, {"frequency_cm-1": 438, "symmetry": "Bg", "relative_intensity": null, "raman_active": true, "kinetic_energy": "O 85%", "motion": "bends AsO₄ groups"}, {"frequency_cm-1": 441, "symmetry": "Au (∥ b)", "relative_intensity": 0, "raman_active": false, "kinetic_energy": "O 55%, Sc 24%"}, {"frequency_cm-1": 449, "symmetry": "Bu (⊥ b)", "relative_intensity": 17, "raman_active": false, "kinetic_energy": "O 68%, As 20%", "motion": "bends AsO₄ groups"}, {"frequency_cm-1": 457, "symmetry": "Bg", "relative_intensity": null, "raman_active": true, "kinetic_energy": "O 81%, As 16%", "motion": "bends AsO₄ groups"}, {"frequency_cm-1": 521, "symmetry": "Bu (⊥ b)", "relative_intensity": 100, "raman_active": false, "kinetic_energy": "O 84%, Sc 16%", "motion": "stretches Sc–O"}, {"frequency_cm-1": 523, "symmetry": "Ag", "relative_intensity": null, "raman_active": true, "kinetic_energy": "O 89%"}, {"frequency_cm-1": 546, "symmetry": "Au (∥ b)", "relative_intensity": 17, "raman_active": false, "kinetic_energy": "Sc 50%, O 50%", "motion": "stretches Sc–O"}, {"frequency_cm-1": 691, "symmetry": "Bg", "relative_intensity": null, "raman_active": true, "kinetic_energy": "O 96%", "motion": "stretches Sc–O"}, {"frequency_cm-1": 778, "symmetry": "Bu (⊥ b)", "relative_intensity": 42, "raman_active": false, "kinetic_energy": "O 81%, As 19%", "motion": "stretches As–O antisymmetrically"}, {"frequency_cm-1": 794, "symmetry": "Bg", "relative_intensity": null, "raman_active": true, "kinetic_energy": "O 82%, As 18%", "motion": "stretches As–O antisymmetrically"}, {"frequency_cm-1": 795, "symmetry": "Au (∥ b)", "relative_intensity": 40, "raman_active": false, "kinetic_energy": "O 83%, As 17%", "motion": "stretches As–O antisymmetrically"}, {"frequency_cm-1": 809, "symmetry": "Ag", "relative_intensity": null, "raman_active": true, "kinetic_energy": "O 83%, As 17%", "motion": "stretches As–O antisymmetrically"}, {"frequency_cm-1": 817, "symmetry": "Bu (⊥ b)", "relative_intensity": 33, "raman_active": false, "kinetic_energy": "O 82%, As 18%", "motion": "stretches As–O antisymmetrically"}, {"frequency_cm-1": 840, "symmetry": "Au (∥ b)", "relative_intensity": 5, "raman_active": false, "kinetic_energy": "O 96%", "motion": "stretches As–O"}, {"frequency_cm-1": 843, "symmetry": "Ag", "relative_intensity": null, "raman_active": true, "kinetic_energy": "O 98%", "motion": "stretches As–O"}, {"frequency_cm-1": 872, "symmetry": "Bg", "relative_intensity": null, "raman_active": true, "kinetic_energy": "O 84%, As 16%", "motion": "stretches As–O antisymmetrically"}]}, "ground_state": {"method": "r²SCAN", "program": "dft", "energy_above_hull_meV_per_atom": 24, "magnetic_order": "none"}, "notes_on_the_results": {"notes": ["The Born charges, as means over directions and each element's atoms, are 2.50 for Ca, 4.10 for Sc, 3.53 for As and −2.03 for O. A line's dipole needn't follow from the mean Born charges, since their principal values run from 3.30 to 5.24 for Sc and from −4.30 to −1.29 for O."]}, "run_times": {"this_property": ["r²SCAN DFPT Γ-point phonons, permittivity and Born charges with their ground state (16 atoms, 48 k-points, further k-points of its own for the field's response): 27 s on 16 vCPUs (Intel Xeon)."]}}